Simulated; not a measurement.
{"formula": "TiNb4Zn", "space_group": "P4/mmm", "property": "optical response and colour of a metal", "method": {"name": "r²SCAN", "program": "dft", "known_error": "In our tests on 21 metals, its reflectance near 633 nm missed the measured one by 4 percentage points in the median, but by 19 to 28 in copper, TiN and AuAl₂, and in an earlier test by 38 in VN."}, "notes": ["The spectrum is that of independent particles, without local fields or spin–orbit coupling. The free electrons' damping isn't calculated, but taken as 0.1 eV. The transitions between bands are smeared by 0.1 eV, and their lifetimes, which would smooth peaks and dips, are left out.", "A reflectance is a flat surface's at normal incidence, and the colour is that of its mirror reflection in daylight. They and ε are means over polarisations. The film is free-standing and has that mean ε, and the sunlight is AM1.5G. The sphere is far smaller than the wavelength, and a value for a range is a mean over photon energy.", "The lowest plasmon is taken as the first energy at which ε₁ rises through zero with an ε₂ under 2, or under 5 if that zero is sharp. The strongest peak of energy loss can lie far higher. Over 8 eV ε₁ often grazes zero, so the plasmon can be many eV wide, and another zero could have counted. Its energy hasn't been tested against measurement."], "values": {"unscreened_plasma_energy_of_free_electrons_eV": 5.03, "least_unscreened_plasma_energy_over_polarisations_eV": 3.8, "polarisation_of_plasmon_and_onset": "across c", "lowest_plasmon_eV": 10.77, "interband_onset_eV": null, "reflectance_percent": {"450 nm": 55, "550 nm": 55, "633 nm": 60, "650 nm": 61}, "permittivity_at_633_nm": {"ε1": -5.5, "ε2": 22}, "interband_ε2": {"0.5 eV": 73, "0.75 eV": 71, "1 eV": 56, "1.25 eV": 45, "1.5 eV": 31, "2 eV": 21, "3 eV": 18, "5 eV": 12}, "plasmonic_quality_−ε1/ε2_at_633_nm": 0.25, "colour_CIELAB": {"L*": 80, "a*": 3, "b*": 2, "C*": 3}, "sunlight_absorbed_by_an_opaque_piece_percent": 35, "daylight_through_a_10_nm_film_percent": 21, "width_of_hyperbolic_range_eV": 0.0, "absorption_of_a_small_sphere_in_water_um2_per_um3": {"400 to 700 nm": 13, "700 to 1350 nm": 3.7}, "mean_interband_ε2_from_800_to_2500_nm": 55}, "structure": {"cell": {"a": 3.383, "c": 9.024}, "sites": [["Ti", "1a", 0, 0, 0], ["Nb", "2g", 0, 0, 0.339], ["Nb", "2h", 0.5, 0.5, 0.1757], ["Zn", "1d", 0.5, 0.5, 0.5]], "relaxed_in": "r²SCAN", "starting_structure": "a calculated one from the Alexandria database"}, "ground_state": {"method": "r²SCAN", "program": "dft", "energy_above_hull_meV_per_atom": 100, "magnetic_order": "none"}, "notes_on_the_results": {"notes": ["The free electrons' plasma energy is 5.03 eV (5.5 across c and 3.8 along c). The plasmon is given for light polarised across c, where the crystal conducts best. That polarisation's ε₁ first rises through zero at 2.51 eV, but with an ε₂ of 17 that is too damped to count as a plasmon. The lowest zero that is sharp, or has little loss, is the plasmon at 10.77 eV.", "For light polarised across c, the ε₂ of the transitions between bands is already over 1 at 0.3 eV, the lowest energy that is looked at, so no onset is given. A clear window, in which it stays under 1 just above the plasmon, is looked for only where the plasmon lies under 5 eV.", "The absorption of a small sphere of it in water has no strong, clear peak between 0.5 and 5 eV, but rises to 42 μm² per μm³ by 5 eV. The sphere's plasmon needs ε₁ near −3.5 and a small ε₂.", "From 2.51 eV to 3.13 eV, ε₁ is negative for one polarisation and positive for another, and that is the widest of several such stretches. But to count as hyperbolic it has to be larger in size than ε₂ in both, and no such range is 0.05 eV wide. Within that stretch it comes nearest at 2.96 eV, where ε is 1.6 + 18i across c and −6.7 + 18i along c."]}, "run_times": {"this_property": ["r²SCAN single point with independent-particle optics (6 atoms, 588 k-points, 147-point k-mesh for the optics, 97 bands, k·p interpolation between the k-points): 58 s on 4 vCPUs (Intel Xeon)."]}}